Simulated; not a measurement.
{"formula": "CdGeAsP", "space_group": "Cc", "property": "point defect", "of": {"defect": "interstitial H"}, "method": {"name": "HSE06 supercell at one k-point, with the atoms held where r²SCAN left them after a search in PBEsol, and corrected for its size", "program": "VASP 6.6.1, with our DFT code for the band gap and the permittivities, and pydefect 0.10.1 for the correction", "known_error": "Hydrogen's levels were 0.09 eV from measured ones on average in eight semiconductors."}, "notes": ["Charges from +1 to −1 were calculated, in a supercell of 48 atoms whose images lie 10.8 Å apart. There, at one mean-value k-point, away from Γ, VASP relaxed eleven defect structures with PBEsol, and then, with r²SCAN, the best at each charge that the defect held. A relaxation stops, often at its first step in the second functional, once it is predicted to gain under 4 meV more in the first or 8 meV in the second, and that gain is counted. One that runs out of steps may have up to 50 meV left. The size correction (after Kumagai and Oba) uses a static permittivity of 14.8 to 14.9 by axis.", "Only its likeliest places were calculated, so a lower one may have been missed. Only the nearest neighbours are listed, so longer bonds may be left out.", "A shallow level's depth isn't the hybrid's own, since the model takes its mass and permittivity from the study in r²SCAN."], "values": {"host_band_gap_eV": 1.03, "stable_charges": [1, 0], "transition_levels": [{"charges": "+1/0", "above_valence_band_eV": 1.03, "below_conduction_band_eV": 0.0, "kind": "shallow donor"}]}, "structure": {"cell": {"a": 8.302, "b": 8.304, "c": 6.871, "beta": 126.49}, "sites": [["Cd", "4a", 0, 0.1343, 0], ["Ge", "4a", 0.0128, 0.3795, 0.5005], ["As", "4a", 0.1481, 0.1378, 0.7493], ["P", "4a", 0.1182, 0.3931, 0.2513]], "relaxed_in": "r²SCAN", "starting_structure": "a calculated one from the Open Quantum Materials Database"}, "ground_state": {"method": "r²SCAN", "program": "our DFT code", "energy_above_hull_meV_per_atom": 3, "magnetic_order": "none"}, "notes_on_the_results": {"notes": ["VASP then ran HSE06 on two of the defect's structures and on the perfect cell, with the atoms held. Those are the states that were stable in r²SCAN or might become so, and the hybrid hasn't tested any other charge. The valence-band top is the perfect cell's highest level, moved by r²SCAN's step from its k-point to the true top, and the gap of 1.0 eV is HSE06's by our DFT code.", "As the Fermi level rises through the gap, the defect's charge goes from +1 to 0. (+1/0) is shallow: no deeper state of its electron was found, and a hydrogen-like model with a calculated band mass of 0.083 free-electron masses binds it by under 0.01 eV. No negative state was found to be stable in the gap (though the crossing (+1/−1) lies only 0.03 eV inside the conduction band).", "Counting from the valence-band top, the study from r²SCAN's energies, in the same gap, has (+1/−1) at 0.96 eV.", "At a charge of +1, it has 1 P at 1.43 Å.", "The remaining notes are on the crystal's structure and ground state.", "At its size, the gap in r²SCAN is typically 20 to 40% too narrow, by our tests, and can be under half the real one."]}, "run_times": {"this_property": ["Our DFT code, r²SCAN single point (8 atoms, 60 k-points): 8 s on 4 vCPUs (AMD EPYC).", "Our DFT code, HSE06 single point with band energies (8 atoms, 75 k-points, bands at 3 k-points): 78 s on 16 vCPUs (AMD EPYC).", "Our DFT code, r²SCAN single point with band energies (8 atoms, 5×5×5 k-mesh, bands at 4 k-points): 14 s on 4 vCPUs (AMD EPYC).", "Our DFT code, r²SCAN DFPT Γ-point phonons, permittivity and Born charges with their ground state (8 atoms, 200 k-points, further k-points of its own for the field's response): 4.7 min on 16 vCPUs (AMD EPYC).", "pydefect, finite-size charge corrections, 13 runs: 2 to 3 s each on 4 vCPUs, summing to 32 s.", "Its runs, timed or not, include those on the perfect crystal, and the semilocal search for the defect's structures."]}}